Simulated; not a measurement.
{"material": "amorphous SiO₂/largely crystalline HfO₂ with an oxide layer of 75% Ba and 25% Y", "family": "dipole layers between amorphous silica and largely crystalline hafnia", "design": {"dopant": "Ba", "codopant": "Y", "share": 25}, "added_cations_1e14_per_cm2": {"Ba": 5.44, "Y": 1.81}, "method": "Learned potentials made this structure. NEP89 quenched the two films, and PET-MAD relaxed them, and then, with every mass set to 25 u, melted the middle of the stack at 5000 K, held it at 3200 K for 4.5 ps, cooled it to 1400 K in 9 ps and then to 100 K, and relaxed it. r²SCAN at 500 eV (PAW, Γ point, dipole correction) then relaxed it for up to 12 steps, towards 0.12 eV/Å. Atoms tagged 0 stayed where the potentials put them, and those tagged 2 moved as one body. The undoped stacks' and crystalline oxides' values were calculated beforehand in the DFT code, with the same PAW files. A threshold shift is the vacuum step of a blank, which is the same stack with a layer of HfO₂, less this stack's.", "check_against_measurements": "This method missed its check: for six elements, differences between mean shifts were 0.32 V off, where 0.25 was allowed and predicting no change gives 0.44. That supports a large change's direction, and not its size. The other quantities are unchecked. No measured shift was compared for Ba. Measured with Y alone, in other stacks: −0.14 V for 0.1 nm of its oxide, and −0.22 V for 0.7 nm (Zheng et al., IEEE Transactions on Electron Devices, 2022).", "limits": "There is no silicon channel, gate metal or fixed charge, and the layer was put at the interface by hand. The potentials have no explicit long-range electrostatics. PET-MAD's energies favour large dipoles more than r²SCAN's do, so it probably exaggerates differences between layers. The slab's free faces can set its gap. The melt's height is fixed by an assumed volume for each oxide, which the added thickness mostly repeats.", "note": "This is one small glass. Its step scatters from glass to glass by 0.6 to 1.2 V, depending on the layer, so only the mean of many is a prediction. A state's shares are as the DFT code divides it among the atoms, and another division would give other shares.", "zero_of_the_shifts": "The blank only adds HfO₂ to HfO₂, which should shift nothing, yet its vacuum step lies 0.26 ± 0.05 V from that of the stack with no layer, for an unknown cause. So the zero of these shifts is unsure by about that much, and those from the blank were mostly more negative than the measured ones.", "threshold_shift_of_all_cells_V": {"mean": -1.22, "standard_error": 0.086, "cells": 128, "mean_from_the_stack_with_no_layer": -0.955}, "r2SCAN": {"vacuum_step_hafnia_less_silica_eV": 1.057, "slab_gap_eV": 3.155, "highest_filled_state_shares": {"Si": 0.0, "O": 0.95, "Hf": 0.05, "Y": 0.0, "Ba": 0.0}, "lowest_empty_state_shares": {"Si": 0.22, "O": 0.66, "Hf": 0.0, "Y": 0.02, "Ba": 0.1}, "threshold_shift_V": -2.923, "largest_force_left_eV_per_angstrom": 0.146, "dopants": {"Ba": {"effective_coordination_number": 5.55, "oxygen_bond_angstrom": 2.692, "share_of_its_oxygens_on_Si": 0.61, "share_of_its_oxygens_on_Hf": 0.46}, "Y": {"effective_coordination_number": 5.72, "oxygen_bond_angstrom": 2.249, "share_of_its_oxygens_on_Si": 0.58, "share_of_its_oxygens_on_Hf": 0.67}}, "Si_O_Si_bridges": 40, "oxygens_on_one_Si": 15, "O_O_bonds": 0}, "structure_from_the_learned_potentials": {"cell_angstrom": [10.5, 10.5, 30.0], "elements": "Si O O O O Si O Si O O O O O O O O Si O O O O Si Si O Si Si Si Si O O O O O O O O O Si O O O Si Si O O O Si O Si Si Si Si O O Si O O O O O O O Si Si O O Si Si O Si O O O O O O O Hf O O O O O O Hf Hf Hf Hf Hf Hf Hf O O Hf Hf Hf Hf Hf Hf Hf Hf Hf Hf O O O O O Hf O O O Hf O O Hf O O O O O O O O O O O O O Hf O O Hf O O O O O Hf O O O O O O Y Y O Ba Ba O O O O Ba O Ba O Ba O Ba", "tags": "00000110011001011111111110001000100000011011111001110100100101001111111022111212111212111222212111111221221221112122111222122212221122221112211211111111111111111", "positions_angstrom": [[9.438, 1.567, 7.536], [3.667, 6.087, 7.695], [10.252, 8.343, 5.915], [7.912, 2.169, 7.689], [0.241, 3.894, 8.817], [10.05, 9.265, 12.078], [5.922, 1.241, 17.414], [0.986, 3.529, 7.444], [6.335, 0.138, 7.45], [6.637, 5.858, 12.066], [5.877, 0.157, 11.256], [3.45, 8.221, 9.219], [4.907, 9.695, 5.558], [1.564, 2.13, 10.766], [9.073, 8.654, 8.415], [0.832, 3.97, 15.683], [9.983, 4.421, 12.652], [5.285, 2.711, 11.827], [1.546, 5.76, 10.202], [3.218, 1.377, 16.992], [0.761, 9.018, 13.055], [6.272, 6.995, 10.981], [5.235, 9.622, 12.35], [0.958, 4.855, 13.2], [0.1, 5.219, 9.798], [6.342, 1.71, 7.806], [2.511, 9.424, 8.628], [1.383, 8.343, 6.119], [9.801, 2.806, 12.772], [2.467, 2.821, 7.566], [5.47, 8.047, 7.499], [5.261, 2.635, 6.989], [8.884, 5.287, 13.454], [9.355, 0.16, 6.755], [1.267, 4.969, 6.77], [10.402, 2.577, 6.68], [9.43, 6.233, 9.155], [3.481, 10.419, 5.97], [10.253, 1.352, 8.93], [1.671, 10.178, 9.79], [5.308, 6.437, 9.728], [2.72, 5.62, 6.449], [4.706, 1.798, 16.506], [7.817, 1.97, 11.07], [5.842, 1.97, 9.348], [3.698, 9.758, 12.658], [1.831, 4.106, 14.448], [7.583, 8.795, 6.17], [6.082, 9.27, 6.635], [6.183, 1.721, 10.94], [7.781, 9.959, 13.94], [9.03, 7.688, 9.674], [2.229, 6.995, 5.685], [10.044, 0.435, 11.452], [9.071, 9.065, 6.826], [2.196, 9.582, 5.4], [3.122, 5.12, 14.71], [1.453, 8.596, 7.725], [3.56, 4.339, 5.782], [7.553, 7.688, 10.312], [3.37, 10.364, 7.611], [10.077, 8.295, 10.781], [4.518, 7.212, 8.508], [3.714, 2.834, 6.469], [8.238, 9.762, 15.437], [9.78, 4.714, 11.1], [8.913, 1.621, 12.191], [7.292, 5.766, 13.627], [5.065, 3.413, 16.292], [0.726, 0.976, 10.167], [7.339, 7.114, 14.437], [3.457, 1.497, 5.539], [0.246, 9.768, 22.573], [3.751, 1.994, 22.782], [8.149, 6.358, 20.291], [5.136, 0.256, 19.9], [3.378, 8.338, 18.7], [7.249, 0.522, 24.162], [5.611, 3.208, 21.023], [7.245, 9.768, 22.575], [7.554, 1.122, 19.803], [3.182, 5.61, 18.431], [0.365, 3.475, 18.54], [5.497, 6.928, 24.593], [7.08, 4.767, 20.52], [3.749, 0.52, 24.161], [0.44, 9.845, 20.347], [7.09, 9.782, 20.394], [3.358, 6.294, 16.431], [1.997, 8.359, 23.058], [8.998, 3.112, 23.078], [8.996, 4.486, 24.547], [1.999, 1.672, 24.597], [8.949, 7.507, 18.983], [5.498, 8.358, 23.058], [1.845, 7.035, 19.123], [10.299, 4.89, 17.229], [5.777, 2.056, 19.367], [6.678, 4.639, 16.727], [3.728, 4.635, 20.286], [3.751, 9.364, 20.361], [7.247, 5.778, 24.172], [3.747, 5.779, 24.172], [5.543, 8.535, 20.987], [8.997, 6.927, 24.593], [5.496, 9.733, 24.525], [5.344, 5.712, 20.423], [1.995, 4.486, 24.546], [5.499, 3.11, 23.078], [1.262, 6.437, 16.859], [8.599, 3.967, 16.537], [3.969, 3.003, 19.066], [0.247, 5.778, 24.171], [3.438, 8.024, 15.58], [3.746, 4.518, 22.593], [0.248, 0.522, 24.161], [7.503, 8.897, 18.628], [0.274, 8.466, 18.837], [10.47, 5.903, 19.126], [0.246, 4.52, 22.591], [5.497, 4.487, 24.546], [7.248, 4.52, 22.592], [1.926, 8.366, 20.908], [0.248, 1.997, 22.782], [9.0, 9.731, 24.526], [1.996, 6.928, 24.591], [6.799, 3.865, 18.624], [3.748, 7.242, 22.776], [0.247, 7.241, 22.774], [8.998, 8.357, 23.058], [8.977, 3.642, 20.93], [0.088, 0.733, 19.037], [2.0, 3.111, 23.078], [8.999, 1.67, 24.6], [7.247, 7.241, 22.775], [7.25, 1.996, 22.783], [2.308, 0.3, 20.284], [1.908, 3.189, 20.865], [0.302, 4.389, 20.471], [5.5, 1.671, 24.6], [1.999, 9.733, 24.526], [1.998, 5.73, 20.666], [9.015, 8.938, 20.828], [3.743, 9.767, 22.573], [5.42, 6.175, 16.756], [4.746, 3.243, 14.001], [2.025, 1.923, 18.888], [6.508, 4.586, 14.416], [2.534, 0.024, 14.781], [9.765, 7.603, 15.196], [4.833, 1.294, 14.948], [5.344, 8.097, 11.703], [8.642, 9.078, 12.826], [8.182, 0.973, 13.448], [5.899, 8.713, 16.536], [2.556, 2.787, 13.878], [2.595, 7.396, 12.204], [8.74, 6.482, 17.238], [8.762, 1.402, 17.501], [6.212, 9.677, 13.66], [3.302, 3.694, 10.225]]}, "structure_after_r2SCAN": {"cell_angstrom": [10.5, 10.5, 30.0], "elements": "Si O O O O Si O Si O O O O O O O O Si O O O O Si Si O Si Si Si Si O O O O O O O O O Si O O O Si Si O O O Si O Si Si Si Si O O Si O O O O O O O Si Si O O Si Si O Si O O O O O O O Hf O O O O O O Hf Hf Hf Hf Hf Hf Hf O O Hf Hf Hf Hf Hf Hf Hf Hf Hf Hf O O O O O Hf O O O Hf O O Hf O O O O O O O O O O O O O Hf O O Hf O O O O O Hf O O O O O O Y Y O Ba Ba O O O O Ba O Ba O Ba O Ba", "tags": "00000110011001011111111110001000100000011011111001110100100101001111111022111212111212111222212111111221221221112122111222122212221122221112211211111111111111111", "positions_angstrom": [[9.438, 1.567, 7.536], [3.667, 6.087, 7.695], [10.252, 8.343, 5.915], [7.912, 2.169, 7.689], [0.241, 3.894, 8.817], [9.998, 9.186, 12.076], [5.562, 0.703, 16.926], [0.986, 3.529, 7.444], [6.335, 0.138, 7.45], [6.554, 5.855, 12.05], [5.83, 0.205, 11.25], [3.45, 8.221, 9.219], [4.907, 9.695, 5.558], [1.497, 2.072, 10.821], [9.073, 8.654, 8.415], [0.873, 3.398, 15.271], [9.903, 4.438, 12.62], [5.384, 2.812, 11.746], [1.523, 5.729, 10.212], [2.914, 1.06, 16.446], [0.637, 8.951, 13.133], [6.243, 7.018, 10.969], [5.182, 9.662, 12.325], [0.834, 4.995, 13.188], [0.084, 5.218, 9.8], [6.342, 1.71, 7.806], [2.511, 9.424, 8.628], [1.383, 8.343, 6.119], [9.783, 2.806, 12.752], [2.467, 2.821, 7.566], [5.47, 8.047, 7.499], [5.261, 2.635, 6.989], [8.812, 5.294, 13.426], [9.355, 0.16, 6.755], [1.267, 4.969, 6.77], [10.402, 2.577, 6.68], [9.43, 6.233, 9.155], [3.481, 10.419, 5.97], [10.253, 1.352, 8.93], [1.659, 10.18, 9.765], [5.315, 6.443, 9.711], [2.72, 5.62, 6.449], [4.439, 1.509, 16.069], [7.853, 1.912, 11.036], [5.855, 1.954, 9.328], [3.638, 9.752, 12.608], [1.826, 4.072, 14.171], [7.583, 8.795, 6.17], [6.082, 9.27, 6.635], [6.211, 1.741, 10.91], [7.757, 9.875, 13.879], [9.022, 7.678, 9.67], [2.229, 6.995, 5.685], [10.041, 0.384, 11.466], [9.071, 9.065, 6.826], [2.196, 9.582, 5.4], [3.087, 4.979, 14.667], [1.453, 8.596, 7.725], [3.56, 4.339, 5.782], [7.545, 7.67, 10.295], [3.37, 10.364, 7.611], [10.076, 8.281, 10.753], [4.518, 7.212, 8.508], [3.714, 2.834, 6.469], [8.234, 9.637, 15.363], [9.715, 4.687, 11.063], [8.918, 1.587, 12.189], [7.236, 5.785, 13.595], [4.978, 3.09, 16.068], [0.692, 0.933, 10.17], [7.257, 7.154, 14.362], [3.457, 1.497, 5.539], [-0.117, 8.886, 22.192], [3.387, 1.112, 22.4], [7.845, 5.497, 20.002], [4.763, -0.638, 19.273], [3.03, 7.427, 18.239], [6.886, -0.36, 23.781], [5.266, 2.342, 20.632], [6.882, 8.885, 22.194], [7.139, 0.322, 19.499], [2.845, 4.823, 18.203], [0.132, 2.708, 18.075], [5.134, 6.046, 24.212], [6.739, 3.92, 20.185], [3.385, -0.362, 23.78], [0.107, 9.056, 19.981], [6.728, 8.969, 20.036], [3.304, 6.053, 16.522], [1.634, 7.477, 22.677], [8.635, 2.23, 22.696], [8.632, 3.604, 24.166], [1.635, 0.79, 24.216], [8.58, 6.713, 18.73], [5.134, 7.476, 22.676], [1.421, 6.167, 18.867], [10.159, 4.182, 16.812], [5.397, 1.231, 18.95], [6.678, 4.317, 16.582], [3.384, 3.81, 19.978], [3.416, 8.506, 19.946], [6.883, 4.896, 23.791], [3.384, 4.897, 23.79], [5.18, 7.727, 20.596], [8.633, 6.045, 24.212], [5.133, 8.851, 24.144], [5.009, 4.872, 20.087], [1.632, 3.604, 24.165], [5.135, 2.228, 22.697], [1.016, 5.839, 16.619], [8.474, 3.325, 16.144], [3.631, 2.219, 18.718], [-0.116, 4.896, 23.79], [3.306, 7.638, 15.338], [3.382, 3.636, 22.211], [-0.115, -0.36, 23.78], [7.169, 8.082, 18.292], [-0.102, 7.679, 18.466], [10.11, 5.078, 18.761], [-0.117, 3.638, 22.21], [5.134, 3.604, 24.165], [6.884, 3.638, 22.21], [1.587, 7.53, 20.504], [-0.116, 1.115, 22.401], [8.637, 8.849, 24.145], [1.633, 6.046, 24.21], [6.615, 3.113, 18.275], [3.384, 6.36, 22.395], [-0.117, 6.359, 22.393], [8.634, 7.475, 22.677], [8.642, 2.741, 20.525], [-0.243, -0.029, 18.719], [1.636, 2.228, 22.696], [8.635, 0.788, 24.218], [6.884, 6.359, 22.394], [6.886, 1.114, 22.402], [2.0, -0.562, 19.824], [1.531, 2.302, 20.467], [-0.052, 3.516, 20.102], [5.137, 0.789, 24.219], [1.635, 8.851, 24.145], [1.591, 4.863, 20.388], [8.661, 8.105, 20.45], [3.379, 8.885, 22.192], [5.293, 5.814, 16.677], [4.76, 3.309, 13.842], [1.731, 1.13, 18.475], [6.497, 4.574, 14.376], [2.033, 0.662, 14.024], [9.751, 7.498, 15.416], [4.527, 1.267, 14.452], [5.353, 8.143, 11.685], [8.534, 9.024, 12.699], [8.222, 0.901, 13.441], [5.673, 8.48, 16.193], [2.621, 3.063, 13.172], [2.745, 7.341, 12.919], [8.342, 5.731, 16.923], [8.454, 1.0, 17.37], [6.168, 9.701, 13.634], [3.187, 3.746, 10.434]]}, "run_times": ["melt and quench of 2 cells with the learned potential PET-MAD, 64 runs (161 atoms): 1,936 to 6,638 s each on 4 vCPUs (AMD EPYC, Intel Xeon).", "r²SCAN relaxation, 128 runs (161 atoms): 107 to 960 s each on 16 vCPUs (AMD EPYC, Intel Xeon).", "HSE06 single point, 4 runs (161 atoms): 423 to 945 s each on 16 vCPUs (AMD EPYC, Intel Xeon)."]}